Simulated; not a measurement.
{"formula": "CsRb6KO", "space_group": "P1", "property": "plasma frequency and Fermi velocity", "method": {"name": "r²SCAN", "program": "The DFT code and BoltzTraP2 26.3.1", "known_error": "In our tests on 28 metals, its plasma frequencies missed the measured ones by 13% in the median and were mostly too high, most of all in the magnets Fe and FeSn, at 1.7 and 2.6 times the measured."}, "notes": ["BoltzTraP2 interpolated the bands from 1348 irreducible k-points. The sums over the Fermi surface are at 300 K, without spin–orbit coupling. The plasma frequency is Drude's, unscreened. All electrons are taken to have one mean free path λ, which isn't calculated. Correlations that make electrons heavier are left out."], "caution": "The crystal's structure or ground state is in some doubt; see the notes after the results.", "structure": {"cell": {"a": 9.218, "b": 9.24, "c": 8.943, "alpha": 89.89, "beta": 89.81, "gamma": 59.39}, "sites": [["Cs", "1a", 0, 0, 0], ["Rb", "1a", 0.5429, 0.4874, 0.6825], ["Rb", "1a", 0.3367, 0.9078, 0.4552], ["Rb", "1a", 0.5616, 0.8768, 0.8391], ["Rb", "1a", 0.7514, 0.5156, 0.3081], ["Rb", "1a", 0.9808, 0.4864, 0.687], ["Rb", "1a", 0.7643, 0.907, 0.4594], ["K", "1a", 0.3132, 0.3894, 0.1632], ["O", "1a", 0.6559, 0.6975, 0.5737]], "relaxed_in": "r²SCAN", "starting_structure": "a calculated one from the Alexandria database"}, "values": {"plasma_frequency_eV": 2.56, "rms_fermi_velocity_1e5_m_per_s": 5.32, "resistivity_times_mean_free_path_1e-16_ohm_m2": 40.8, "lowest_plasma_frequency_eV": 2.49, "highest_plasma_frequency_eV": 2.62, "resistivity_times_mean_free_path_along_best_axis_1e-16_ohm_m2": 39.3, "resistivity_times_mean_free_path_along_worst_axis_1e-16_ohm_m2": 42.6}, "ground_state": {"method": "r²SCAN", "program": "dft", "energy_above_hull_meV_per_atom": 26, "magnetic_order": "none"}, "notes_on_the_results": {"notes": ["The plasma frequency is 2.62 eV at 8° from a, 2.57 at 11° from the normal to the ac plane and 2.49 at 8° from c, with a root mean square of 2.56. On their own k-mesh, these sums have 0.64 states per eV and atom at the Fermi level.", "The resistivity times λ is 39.3 × 10⁻¹⁶ Ω m² at 9° from a, 40.6 at 12° from the normal to the ac plane and 42.6 at 7° from c, with a harmonic mean of 40.8.", "The remaining notes are on the crystal's structure and ground state.", "The crystal's relaxation moved far from the starting structure."]}, "run_times": {"this_property": ["r²SCAN single point with band energies, 7 runs (9 atoms, 90 k-points): from 28 s (bands at 170 k-points) to 4.9 min (bands at 1,348 k-points) on 16 vCPUs (Intel Xeon), summing to 13 min.", "BoltzTraP2, band interpolation and Boltzmann transport, 4 runs (9 atoms, 5 bands): from 2 s (61 irreducible k-points) to 12 s (1,348 irreducible k-points) on 4 vCPUs, summing to 20 s.", "Together these used 3.6 vCPU-hours."]}}